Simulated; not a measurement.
{"material": "amorphous Ti₅₉Mo₂₇Pd₁₄", "nominal_atomic_percent": {"Mo": 27.0, "Pd": 14.0, "Ti": 59.0}, "how_its_cells_were_made": "The learned potential PET-MAD-S 1.6 cooled 6 melts of about 100 atoms (starting temperature 1600 to 1800 K) at 13 to 14 K/ps, with its pressure corrected to DFT's, to 45% of their starting temperature, and then to 300 K in a few ps. VASP, in r²SCAN at one k-point, without spin, then relaxed each glass's atoms and volume at 0 K. So fast a quench leaves more disorder than a real glass has, and the composition may really crystallise or unmix.", "cell": "Number 1 of 4. One cell's values scatter about the glass's.", "atoms_in_the_cell": {"Mo": 27, "Pd": 14, "Ti": 59}, "structure": {"method": "A learned potential's quench, relaxed in r²SCAN by VASP.", "cubic_cell_side_angstrom": 11.79, "positions_angstrom": {"Mo": [[1.37, 11.45, 0.7], [2.37, 10.79, 7.27], [3.52, 2.89, 4.36], [6.21, 9.55, 6.69], [7.71, 6.35, 9.26], [8.32, 8.36, 8.02], [9.22, 3.04, 0.19], [10.61, 3.52, 7.47], [1.17, 3.71, 4.15], [6.16, 11.28, 1.77], [1.11, 1.66, 7.93], [9.46, 8.13, 1.84], [8.38, 2.02, 9.21], [4.73, 3.31, 11.72], [11.05, 7.08, 0.39], [7.56, 8.07, 5.23], [3.24, 3.68, 1.84], [0.07, 6.52, 3.27], [3.07, 8.06, 3.09], [4.01, 1.79, 7.14], [3.88, 8.35, 8.63], [4.83, 10.85, 8.33], [3.65, 8.79, 6.08], [9.5, 0.25, 10.82], [7.75, 10.28, 0.2], [4.75, 5.89, 9.22], [10.46, 10.34, 0.97]], "Pd": [[5.58, 1.5, 9.47], [1.54, 6.96, 10.05], [9.53, 0.33, 4.79], [10.64, 8.21, 6.63], [7.24, 6.68, 2.66], [10.85, 9.43, 4.07], [5.93, 6.15, 11.59], [10.62, 2.41, 2.93], [8.03, 2.92, 3.39], [2.6, 10.14, 10.19], [10.46, 9.97, 8.66], [4.08, 0.29, 3.33], [5.47, 4.56, 3.54], [4.59, 4.65, 6.29]], "Ti": [[4.51, 11.57, 5.75], [0.42, 9.13, 11.04], [8.26, 9.84, 3.08], [6.05, 6.71, 7.23], [9.22, 8.86, 10.62], [11.54, 4.75, 11.19], [1.9, 3.74, 6.55], [3.69, 7.93, 11.37], [6.16, 8.49, 1.1], [6.75, 3.93, 10.33], [5.15, 7.02, 4.67], [8.7, 0.78, 1.93], [4.48, 6.19, 1.84], [8.88, 10.28, 6.36], [1.1, 8.65, 8.07], [0.03, 10.84, 6.21], [8.58, 2.5, 6.02], [7.11, 4.24, 1.39], [2.76, 6.39, 7.22], [9.7, 7.0, 4.46], [0.15, 5.87, 6.24], [3.16, 5.21, 11.12], [9.72, 5.23, 2.11], [10.65, 6.98, 9.16], [1.18, 8.14, 5.15], [1.86, 2.68, 11.32], [0.91, 4.71, 8.87], [11.41, 2.04, 5.61], [3.42, 10.03, 1.41], [7.0, 11.77, 4.47], [5.33, 9.55, 3.76], [3.71, 3.52, 8.89], [9.42, 4.45, 9.5], [5.17, 10.55, 10.97], [10.23, 4.38, 4.66], [2.7, 5.74, 4.31], [2.0, 1.02, 5.47], [11.32, 1.35, 0.62], [6.28, 8.43, 9.85], [10.04, 0.7, 7.82], [5.7, 2.03, 2.35], [6.81, 3.77, 7.67], [3.89, 0.9, 0.51], [5.93, 2.46, 5.31], [0.47, 4.07, 1.74], [9.06, 5.75, 6.92], [1.8, 1.51, 2.49], [6.92, 1.3, 11.59], [11.44, 11.69, 3.14], [3.02, 0.79, 9.65], [7.46, 5.13, 4.97], [11.22, 2.35, 9.88], [0.34, 11.56, 9.63], [7.6, 10.95, 9.22], [6.88, 0.72, 7.17], [8.57, 6.25, 11.64], [0.73, 8.98, 2.08], [1.81, 6.48, 1.28], [2.2, 10.46, 4.06]]}}, "density": {"method": "The volume that VASP's r²SCAN gave after the learned potential's quench.", "known_error": "Against 31 measured amorphous metals it was 3% high on average, and its root-mean-square error in a change was 9%.", "g_per_cm3": 7.0}, "resistivity": {"method": "Calculated by the Kubo–Greenwood formula, in r²SCAN without spin, by our plane-wave PAW DFT code, at 500 eV on a shifted 3×3×3 mesh. The formula's delta function is broadened to a half-width of 0.1 eV at 1/e of its height. The conductivity is averaged over the axes. The structure is VASP's relaxed one, with no thermal motion, so the temperature enters only by the Fermi function. Spin–orbit coupling, localisation beyond the cell, and a real sample's impurities, voids and surfaces are left out.", "known_error": "It narrowly missed our bar on 93 measured amorphous metals with under 40% of Mn, Fe and Co. It was about 10% low on average, and the root-mean-square error of the logarithm was 26% (32% among films), against 53% for one constant. By a split made afterwards, the 71 that are based on transition metals give 21% against 28%, with 83% of clearly different pairs in the right order, where our bar is 85%. All ten that measure over 300 µΩ cm came out at 0.4 to 0.7 of that. Only one of the 93 held nitrogen, and none was a boride or phosphide of an early transition metal.", "cautions": ["Some of these results are doubtful; see the notes after them."], "at_300_k_microohm_cm": 153.0, "at_other_broadenings_microohm_cm": {"0.05 eV": 159.0, "0.2 eV": 150.0, "0.4 eV": 141.0}, "notes_on_the_results": {"cautions": ["In this cell, the program found no broadening at which the conductivity is level at 300 K.", "Among the checked alloys that were calculated at 100 to 200 µΩ cm, one constant did as well as this method (22%), so a small difference from another such alloy may not be real."]}}, "density_of_states": {"method": "Our sums over the same levels, in r²SCAN without spin, by our plane-wave PAW DFT code, each broadened by exp(−x²/s²) with s = 0.15 eV, and counting both spins.", "known_error": "It wasn't checked against measurements. A measured Sommerfeld coefficient is larger than the bare one, by the electrons' coupling to vibrations and spins.", "at_the_fermi_level_per_ev_and_atom": 1.0}, "run_times": ["r²SCAN ground state and Kubo–Greenwood sums in our DFT code (100 atoms): 405 s on 16 vCPUs (AMD EPYC)."]}